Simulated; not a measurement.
{"material": "amorphous B₀.₆Al₀.₄O₁.₅ on InP", "family": "amorphous insulators on silicon, germanium and other cubic channels", "design": {"channel": "InP", "host": "B", "guest": "Al", "share": 0.4, "nitrogen": 0}, "what": "one periodic stack of amorphous B₀.₆Al₀.₄O₁.₅ and InP(001), with two interfaces", "formula": "Al28In48B42O117P40", "method": "A stack is periodic, with two abrupt interfaces on InP(001), and has no native oxide, interlayer, hydrogen or fixed charge. Both of the channel's faces end in In. The insulator has just enough extra anions to take the electrons of the faces' cut bonds. The insulator was melted and quenched between the faces by the learned potential PET-MAD, with every mass set to 25 u, under restraints that keep the channel whole, its back bonds free of anions, the anions apart and the film unpolarised. Then r²SCAN relaxed it for up to about eight steps at one k-point, with the channel's inner planes held, and lined up the two sides by the potentials at their atoms. The insulator's edges are medians over 6 cells of the glass alone, which PET-MAD quenched and r²SCAN relaxed. They are from PBE0 with 1/ε∞ of exact exchange, in one snapshot of PET-MAD's zero-point and 300 K vibrations. The channel's edges are HSE06's at r²SCAN's lattice, with the valence edge raised as spin–orbit coupling raises r²SCAN's. The code is our DFT code, but for the channel's lattice and spin–orbit shift and the glass's ε∞, which are VASP's.", "check_against_measurements": {"summary": "This method failed its check, against internal photoemission from one group on 12 channels and photoemission from seven groups on silicon. Between channels, a change in the insulator's conduction edge over the channel's valence edge was 0.68 eV off (root mean square), where 0.5 was allowed and predicting no change gives 0.70. A change of insulator was 0.69 eV off for electrons, against 0.64, and 0.87 for holes, against 0.92. Without silica, both were about twice as far off as predicting no change. Against internal photoemission, the conduction edges of insulators other than silica lay 0.5 eV too low on silicon, on average, and 0.5 eV too high on germanium. Barriers for holes were 0.7 eV too high on average, and Al₂O₃'s and HfO₂'s on silicon 0.9 to 2.3 eV too high. Nine of the alloy channels weren't compared, SiGe among them. The channel's gap, which the barrier for electrons subtracts, is unchecked, as are the density, the permittivity and the bonds.", "properties": {}}, "caveats": ["The potential feels no long-range field, and it sets where the ions near the interface end up, and so the interface's dipole. Melting eight pairs again in r²SCAN moved their mean barriers by up to 0.7 eV, and the standard errors leave that out.", "A stack has a gap if r²SCAN gives it over 0.3 eV at its one k-point. The others are averaged in, and the mean is unsound if they are the majority.", "By our own rule, a cell is partly crystallised if its cations' strongest Bragg peak is over half a perfect crystal's. Glassy ones have 0.15 to 0.4 of it, and some lie between.", "The hybrid's gaps of these glasses can miss those of real films by about 2 eV either way. Silica's is 9.9 eV against a measured 8.9 (Afanas'ev and Stesmans, 2000)."], "this_stack": {"electron_barrier_ev": 3.339, "hole_barrier_ev": 4.151, "r2scan_gap_at_one_k_point_ev": 1.743}, "mean_of_all_stacks": {"electron_barrier_ev": 4.409, "hole_barrier_ev": 3.082, "percent_with_a_gap": 100.0}, "partly_crystallised": false, "strongest_bragg_peak_of_the_cations": 0.157, "mean_atom_of_the_channel_faces": {"bonds_to_insulator_anions": 2.5, "bonds_to_insulator_cations": 0.25, "bonds_along_the_face": 0.0, "share_with_under_four_bonds": 0.0}, "largest_force_left_ev_angstrom": 0.077, "quench_ps": 14.4, "structure_from_learned_potential": {"lattice_angstrom": [[11.81, 0.0, 0.0], [0.0, 11.81, 0.0], [0.0, 0.0, 33.323]], "sites_fractional": [["In", 0.9834, 0.9959, 0.4266], ["In", 0.207, 0.2205, 0.4427], ["In", 0.9747, 0.5142, 0.4571], ["In", 0.2311, 0.755, 0.4461], ["In", 0.5208, 0.0503, 0.449], ["In", 0.751, 0.246, 0.4416], ["In", 0.5371, 0.5387, 0.4566], ["In", 0.7576, 0.7584, 0.4405], ["P", 0.1121, 0.3808, 0.4042], ["P", 0.3705, 0.1315, 0.402], ["P", 0.1248, 0.867, 0.3937], ["P", 0.3822, 0.6303, 0.4078], ["P", 0.6204, 0.3845, 0.4036], ["P", 0.8663, 0.1335, 0.3907], ["P", 0.6175, 0.8857, 0.4027], ["P", 0.8725, 0.6195, 0.3987], ["In", 0.0062, 0.2581, 0.354], ["In", 0.2542, 0.0005, 0.3545], ["In", 0.9945, 0.7417, 0.3531], ["In", 0.2527, 0.4989, 0.3605], ["In", 0.5006, 0.257, 0.3566], ["In", 0.7414, 0.9951, 0.3538], ["In", 0.5003, 0.7514, 0.358], ["In", 0.7461, 0.496, 0.3552], ["P", 0.125, 0.125, 0.3101], ["P", 0.375, 0.375, 0.3101], ["P", 0.125, 0.625, 0.3101], ["P", 0.375, 0.875, 0.3101], ["P", 0.625, 0.125, 0.3101], ["P", 0.875, 0.375, 0.3101], ["P", 0.625, 0.625, 0.3101], ["P", 0.875, 0.875, 0.3101], ["In", 0.0, 0.0, 0.2658], ["In", 0.25, 0.25, 0.2658], ["In", 0.0, 0.5, 0.2658], ["In", 0.25, 0.75, 0.2658], ["In", 0.5, 0.0, 0.2658], ["In", 0.75, 0.25, 0.2658], ["In", 0.5, 0.5, 0.2658], ["In", 0.75, 0.75, 0.2658], ["P", 0.125, 0.375, 0.2215], ["P", 0.375, 0.125, 0.2215], ["P", 0.125, 0.875, 0.2215], ["P", 0.375, 0.625, 0.2215], ["P", 0.625, 0.375, 0.2215], ["P", 0.875, 0.125, 0.2215], ["P", 0.625, 0.875, 0.2215], ["P", 0.875, 0.625, 0.2215], ["In", 0.0, 0.25, 0.1772], ["In", 0.25, 0.0, 0.1772], ["In", 0.0, 0.75, 0.1772], ["In", 0.25, 0.5, 0.1772], ["In", 0.5, 0.25, 0.1772], ["In", 0.75, 0.0, 0.1772], ["In", 0.5, 0.75, 0.1772], ["In", 0.75, 0.5, 0.1772], ["P", 0.125, 0.125, 0.1329], ["P", 0.375, 0.375, 0.1329], ["P", 0.125, 0.625, 0.1329], ["P", 0.375, 0.875, 0.1329], ["P", 0.625, 0.125, 0.1329], ["P", 0.875, 0.375, 0.1329], ["P", 0.625, 0.625, 0.1329], ["P", 0.875, 0.875, 0.1329], ["In", 0.9967, 0.0031, 0.0899], ["In", 0.2483, 0.2519, 0.0902], ["In", 0.0033, 0.4981, 0.0886], ["In", 0.2568, 0.7415, 0.0899], ["In", 0.5047, 0.9992, 0.0883], ["In", 0.7488, 0.2507, 0.0884], ["In", 0.5043, 0.4987, 0.0883], ["In", 0.7488, 0.7529, 0.0867], ["P", 0.1283, 0.3718, 0.0447], ["P", 0.3763, 0.1303, 0.0478], ["P", 0.1224, 0.8663, 0.0514], ["P", 0.3812, 0.6217, 0.0432], ["P", 0.6285, 0.3767, 0.0425], ["P", 0.8851, 0.1385, 0.0448], ["P", 0.6294, 0.8846, 0.0406], ["P", 0.8833, 0.6278, 0.0469], ["In", 0.9996, 0.2661, 0.9955], ["In", 0.2427, 0.9996, 0.0134], ["In", 0.0158, 0.7455, 0.0024], ["In", 0.2553, 0.491, 0.0013], ["In", 0.4905, 0.2578, 0.0026], ["In", 0.7851, 0.9969, 0.0018], ["In", 0.4816, 0.769, 0.0008], ["In", 0.7627, 0.5049, 0.0019], ["O", 0.7607, 0.1271, 0.9515], ["Al", 0.9455, 0.9891, 0.8603], ["O", 0.735, 0.4419, 0.9413], ["O", 0.1838, 0.6457, 0.887], ["O", 0.8973, 0.863, 0.4575], ["O", 0.1599, 0.9482, 0.9555], ["O", 0.8514, 0.8181, 0.6981], ["Al", 0.1406, 0.5895, 0.8382], ["O", 0.696, 0.2274, 0.7589], ["B", 0.4983, 0.0134, 0.7377], ["B", 0.3473, 0.0547, 0.601], ["O", 0.8864, 0.0559, 0.5935], ["B", 0.6804, 0.7897, 0.841], ["Al", 0.9613, 0.8421, 0.5035], ["O", 0.7877, 0.484, 0.8257], ["Al", 0.0612, 0.1001, 0.5133], ["Al", 0.3486, 0.7301, 0.6071], ["O", 0.1149, 0.1245, 0.9827], ["B", 0.6793, 0.5051, 0.8053], ["Al", 0.0597, 0.729, 0.6192], ["O", 0.1713, 0.5864, 0.5298], ["O", 0.4056, 0.6182, 0.7679], ["B", 0.3416, 0.4258, 0.6869], ["B", 0.0808, 0.6719, 0.7019], ["O", 0.9594, 0.9352, 0.7411], ["Al", 0.269, 0.569, 0.7456], ["O", 0.1832, 0.3486, 0.5801], ["O", 0.0966, 0.9494, 0.5936], ["O", 0.9201, 0.8786, 0.8893], ["O", 0.2268, 0.2234, 0.8089], ["O", 0.9106, 0.6318, 0.4982], ["Al", 0.6382, 0.6206, 0.5257], ["O", 0.5538, 0.3368, 0.5054], ["O", 0.0112, 0.166, 0.7743], ["O", 0.9536, 0.2486, 0.9305], ["O", 0.9, 0.8836, 0.979], ["B", 0.5191, 0.3645, 0.8201], ["O", 0.4931, 0.5753, 0.5281], ["O", 0.158, 0.6116, 0.9738], ["O", 0.5669, 0.242, 0.7042], ["B", 0.3834, 0.8775, 0.7699], ["O", 0.2113, 0.213, 0.5122], ["O", 0.9985, 0.609, 0.8382], ["O", 0.8347, 0.3507, 0.8809], ["Al", 0.5253, 0.6744, 0.8927], ["Al", 0.5411, 0.561, 0.7455], ["O", 0.6136, 0.559, 0.9018], ["B", 0.69, 0.2222, 0.7998], ["B", 0.5557, 0.4022, 0.5957], ["O", 0.8783, 0.8131, 0.547], ["Al", 0.958, 0.9234, 0.5762], ["B", 0.7758, 0.0482, 0.6116], ["O", 0.1604, 0.5918, 0.4589], ["B", 0.0061, 0.1754, 0.8996], ["Al", 0.2983, 0.9163, 0.9358], ["O", 0.3878, 0.7054, 0.6565], ["O", 0.8222, 0.5635, 0.8985], ["B", 0.7012, 0.6983, 0.5903], ["B", 0.5234, 0.2709, 0.5392], ["B", 0.1004, 0.6747, 0.5356], ["O", 0.6797, 0.0994, 0.8201], ["B", 0.658, 0.72, 0.9533], ["Al", 0.9695, 0.019, 0.7803], ["B", 0.3038, 0.9973, 0.7192], ["O", 0.2209, 0.3584, 0.9263], ["Al", 0.0883, 0.6097, 0.9276], ["O", 0.3849, 0.6324, 0.886], ["O", 0.6647, 0.653, 0.9865], ["O", 0.202, 0.0124, 0.524], ["Al", 0.8814, 0.8123, 0.932], ["B", 0.0539, 0.2142, 0.7387], ["O", 0.2877, 0.9653, 0.6156], ["O", 0.6481, 0.3635, 0.6156], ["O", 0.7407, 0.7702, 0.9326], ["B", 0.7373, 0.9947, 0.82], ["O", 0.0994, 0.088, 0.4601], ["O", 0.6653, 0.1169, 0.467], ["Al", 0.8149, 0.2097, 0.9068], ["O", 0.4075, 0.0496, 0.7157], ["O", 0.4871, 0.9258, 0.7649], ["O", 0.3534, 0.6061, 0.58], ["O", 0.612, 0.7362, 0.5664], ["B", 0.2746, 0.1162, 0.5292], ["Al", 0.8169, 0.8324, 0.6487], ["O", 0.18, 0.4413, 0.8433], ["O", 0.3277, 0.0577, 0.9261], ["O", 0.3685, 0.7981, 0.7999], ["O", 0.8529, 0.9954, 0.8141], ["O", 0.455, 0.0947, 0.8737], ["O", 0.7293, 0.332, 0.5402], ["Al", 0.8915, 0.4371, 0.9257], ["O", 0.2525, 0.4258, 0.7622], ["O", 0.9499, 0.2001, 0.5038], ["O", 0.4885, 0.3292, 0.5729], ["O", 0.2028, 0.786, 0.6087], ["O", 0.1737, 0.1652, 0.6457], ["O", 0.0296, 0.6609, 0.571], ["O", 0.06, 0.1562, 0.7045], ["O", 0.2548, 0.4393, 0.4946], ["O", 0.7762, 0.2813, 0.8198], ["B", 0.3242, 0.3192, 0.9365], ["Al", 0.1005, 0.1697, 0.8219], ["O", 0.9829, 0.9771, 0.5248], ["B", 0.1527, 0.1209, 0.6813], ["B", 0.9523, 0.3089, 0.4936], ["B", 0.7147, 0.5259, 0.9128], ["O", 0.5242, 0.4144, 0.739], ["Al", 0.2712, 0.3603, 0.8109], ["O", 0.4364, 0.8254, 0.5824], ["Al", 0.576, 0.1479, 0.8558], ["B", 0.1938, 0.9064, 0.6043], ["O", 0.3682, 0.3618, 0.9726], ["O", 0.5594, 0.1462, 0.9617], ["O", 0.6608, 0.1894, 0.8983], ["Al", 0.5646, 0.0723, 0.5791], ["Al", 0.8891, 0.6643, 0.5476], ["B", 0.544, 0.8386, 0.572], ["O", 0.3651, 0.0661, 0.5029], ["O", 0.4521, 0.0747, 0.6122], ["B", 0.6509, 0.1511, 0.9395], ["O", 0.8745, 0.3571, 0.4673], ["O", 0.0337, 0.4753, 0.91], ["B", 0.9469, 0.8382, 0.7188], ["O", 0.0937, 0.3221, 0.7433], ["O", 0.1417, 0.6014, 0.7263], ["O", 0.2975, 0.8062, 0.9034], ["O", 0.0362, 0.7646, 0.721], ["O", 0.6784, 0.4899, 0.4989], ["O", 0.7765, 0.7296, 0.8354], ["O", 0.4346, 0.3666, 0.6768], ["O", 0.8857, 0.2568, 0.5977], ["O", 0.7558, 0.9652, 0.6367], ["O", 0.5928, 0.4516, 0.8244], ["O", 0.2406, 0.6377, 0.8018], ["O", 0.3599, 0.8863, 0.9831], ["O", 0.5807, 0.749, 0.8535], ["B", 0.2022, 0.5407, 0.4928], ["B", 0.658, 0.3852, 0.5151], ["B", 0.1909, 0.3715, 0.7312], ["O", 0.313, 0.8793, 0.479], ["O", 0.0678, 0.2437, 0.869], ["O", 0.2119, 0.0342, 0.6995], ["O", 0.7302, 0.731, 0.6263], ["Al", 0.1716, 0.2138, 0.597], ["O", 0.5705, 0.2554, 0.818], ["Al", 0.1739, 0.3598, 0.5294], ["B", 0.1129, 0.0543, 0.9498], ["B", 0.291, 0.9728, 0.4989], ["O", 0.6777, 0.9078, 0.8332], ["O", 0.5996, 0.067, 0.7376], ["B", 0.7986, 0.3716, 0.8424], ["O", 0.2398, 0.3708, 0.6945], ["O", 0.7566, 0.6158, 0.5657], ["O", 0.5437, 0.7452, 0.9412], ["O", 0.2908, 0.1333, 0.573], ["O", 0.6654, 0.5725, 0.7743], ["B", 0.5134, 0.3443, 0.707], ["B", 0.2939, 0.6975, 0.8924], ["B", 0.4321, 0.6322, 0.6814], ["O", 0.5309, 0.6322, 0.7004], ["O", 0.98, 0.7018, 0.942], ["B", 0.9415, 0.1649, 0.5862], ["O", 0.6356, 0.6907, 0.4788], ["O", 0.0571, 0.0251, 0.8263], ["O", 0.0494, 0.1572, 0.5713], ["B", 0.6206, 0.1801, 0.7324], ["B", 0.3888, 0.1306, 0.9045], ["O", 0.0373, 0.385, 0.5055], ["O", 0.6977, 0.1296, 0.5993], ["O", 0.9049, 0.1243, 0.8785], ["O", 0.2936, 0.9074, 0.7461], ["B", 0.3432, 0.6892, 0.7936], ["Al", 0.1263, 0.3756, 0.8871], ["B", 0.4506, 0.5624, 0.5668], ["O", 0.5996, 0.9353, 0.5656], ["O", 0.0705, 0.6515, 0.662], ["Al", 0.8582, 0.6164, 0.8486], ["O", 0.9163, 0.4197, 0.9791], ["O", 0.5264, 0.5146, 0.5952], ["O", 0.5377, 0.1599, 0.5391], ["O", 0.3471, 0.5408, 0.6968], ["O", 0.0932, 0.7681, 0.512], ["Al", 0.7414, 0.2795, 0.5887], ["O", 0.3862, 0.2463, 0.9136], ["O", 0.4094, 0.3765, 0.8243], ["O", 0.0713, 0.0822, 0.913], ["O", 0.9449, 0.826, 0.6206]]}, "structure_after_r2scan": {"lattice_angstrom": [[11.81, 0.0, 0.0], [0.0, 11.81, 0.0], [0.0, 0.0, 33.323]], "sites_fractional": [["In", 0.9826, 0.988, 0.4256], ["In", 0.209, 0.2214, 0.4402], ["In", 0.9781, 0.5087, 0.452], ["In", 0.2356, 0.7408, 0.4404], ["In", 0.5162, 0.0634, 0.4594], ["In", 0.7611, 0.2398, 0.4411], ["In", 0.5378, 0.5317, 0.4507], ["In", 0.749, 0.7602, 0.4344], ["P", 0.1126, 0.3801, 0.402], ["P", 0.3752, 0.1295, 0.4038], ["P", 0.1264, 0.8632, 0.3925], ["P", 0.3855, 0.6233, 0.4035], ["P", 0.6249, 0.3771, 0.4031], ["P", 0.8689, 0.1279, 0.3891], ["P", 0.6075, 0.8928, 0.4034], ["P", 0.8697, 0.6177, 0.3968], ["In", 0.0053, 0.2561, 0.3532], ["In", 0.2561, 0.001, 0.3553], ["In", 0.9929, 0.7405, 0.3525], ["In", 0.2518, 0.4971, 0.3585], ["In", 0.4997, 0.2536, 0.3567], ["In", 0.7376, 0.9924, 0.3541], ["In", 0.5028, 0.7543, 0.3571], ["In", 0.7448, 0.4935, 0.3542], ["P", 0.125, 0.125, 0.3101], ["P", 0.375, 0.375, 0.3101], ["P", 0.125, 0.625, 0.3101], ["P", 0.375, 0.875, 0.3101], ["P", 0.625, 0.125, 0.3101], ["P", 0.875, 0.375, 0.3101], ["P", 0.625, 0.625, 0.3101], ["P", 0.875, 0.875, 0.3101], ["In", 0.0, 0.0, 0.2658], ["In", 0.25, 0.25, 0.2658], ["In", 0.0, 0.5, 0.2658], ["In", 0.25, 0.75, 0.2658], ["In", 0.5, 0.0, 0.2658], ["In", 0.75, 0.25, 0.2658], ["In", 0.5, 0.5, 0.2658], ["In", 0.75, 0.75, 0.2658], ["P", 0.125, 0.375, 0.2215], ["P", 0.375, 0.125, 0.2215], ["P", 0.125, 0.875, 0.2215], ["P", 0.375, 0.625, 0.2215], ["P", 0.625, 0.375, 0.2215], ["P", 0.875, 0.125, 0.2215], ["P", 0.625, 0.875, 0.2215], ["P", 0.875, 0.625, 0.2215], ["In", 0.0, 0.25, 0.1772], ["In", 0.25, 0.0, 0.1772], ["In", 0.0, 0.75, 0.1772], ["In", 0.25, 0.5, 0.1772], ["In", 0.5, 0.25, 0.1772], ["In", 0.75, 0.0, 0.1772], ["In", 0.5, 0.75, 0.1772], ["In", 0.75, 0.5, 0.1772], ["P", 0.125, 0.125, 0.1329], ["P", 0.375, 0.375, 0.1329], ["P", 0.125, 0.625, 0.1329], ["P", 0.375, 0.875, 0.1329], ["P", 0.625, 0.125, 0.1329], ["P", 0.875, 0.375, 0.1329], ["P", 0.625, 0.625, 0.1329], ["P", 0.875, 0.875, 0.1329], ["In", 0.9957, 0.0042, 0.0896], ["In", 0.2469, 0.2526, 0.0898], ["In", 0.0015, 0.4997, 0.0884], ["In", 0.2544, 0.7435, 0.0895], ["In", 0.5026, 0.0005, 0.0881], ["In", 0.7476, 0.2512, 0.0882], ["In", 0.5027, 0.4996, 0.088], ["In", 0.7476, 0.7529, 0.0867], ["P", 0.1242, 0.371, 0.0435], ["P", 0.3717, 0.1288, 0.0461], ["P", 0.1194, 0.8673, 0.0496], ["P", 0.3785, 0.6225, 0.0419], ["P", 0.6245, 0.3752, 0.0412], ["P", 0.8821, 0.1377, 0.0432], ["P", 0.6251, 0.8835, 0.0394], ["P", 0.8798, 0.6274, 0.0455], ["In", 0.9952, 0.2658, 0.9938], ["In", 0.2362, 0.0014, 0.0102], ["In", 0.0085, 0.7479, 0.0009], ["In", 0.2514, 0.4914, 0.0007], ["In", 0.4842, 0.2576, 0.0012], ["In", 0.7795, 0.9961, 0.0008], ["In", 0.4746, 0.772, 0.9991], ["In", 0.7583, 0.5026, 0.0007], ["O", 0.7506, 0.129, 0.9498], ["Al", 0.9413, 0.988, 0.8605], ["O", 0.726, 0.4364, 0.9391], ["O", 0.1732, 0.6404, 0.8852], ["O", 0.8982, 0.8477, 0.4527], ["O", 0.1474, 0.9437, 0.9524], ["O", 0.8439, 0.822, 0.6925], ["Al", 0.1277, 0.5845, 0.8373], ["O", 0.6817, 0.2261, 0.7566], ["B", 0.4774, 0.016, 0.739], ["B", 0.348, 0.0366, 0.596], ["O", 0.8871, 0.0425, 0.5855], ["B", 0.6685, 0.7884, 0.8409], ["Al", 0.9584, 0.8137, 0.4987], ["O", 0.7749, 0.4837, 0.8242], ["Al", 0.0518, 0.0834, 0.5088], ["Al", 0.3469, 0.7148, 0.6015], ["O", 0.1094, 0.124, 0.9778], ["B", 0.6679, 0.5049, 0.8037], ["Al", 0.0575, 0.7167, 0.6167], ["O", 0.1684, 0.5703, 0.5286], ["O", 0.3938, 0.6177, 0.7661], ["B", 0.3277, 0.4247, 0.6851], ["B", 0.0707, 0.6707, 0.7008], ["O", 0.9463, 0.9358, 0.7385], ["Al", 0.2572, 0.5661, 0.745], ["O", 0.1927, 0.3314, 0.577], ["O", 0.0989, 0.9357, 0.587], ["O", 0.9131, 0.8721, 0.8864], ["O", 0.2156, 0.2195, 0.805], ["O", 0.9189, 0.6288, 0.4951], ["Al", 0.6371, 0.6112, 0.5203], ["O", 0.5507, 0.3313, 0.5034], ["O", 0.001, 0.1611, 0.7714], ["O", 0.9445, 0.2469, 0.9279], ["O", 0.8936, 0.8841, 0.9762], ["B", 0.508, 0.3622, 0.8185], ["O", 0.491, 0.5682, 0.5221], ["O", 0.1538, 0.6084, 0.9715], ["O", 0.5517, 0.2403, 0.702], ["B", 0.3653, 0.8765, 0.7708], ["O", 0.24, 0.2092, 0.5072], ["O", 0.986, 0.6065, 0.8348], ["O", 0.8248, 0.3488, 0.8782], ["Al", 0.5155, 0.671, 0.8918], ["Al", 0.5295, 0.5586, 0.7442], ["O", 0.6042, 0.5549, 0.8993], ["B", 0.679, 0.2215, 0.7978], ["B", 0.5644, 0.3837, 0.5918], ["O", 0.8757, 0.7969, 0.5439], ["Al", 0.96, 0.9072, 0.5701], ["B", 0.7748, 0.0345, 0.6018], ["O", 0.1602, 0.5843, 0.4576], ["B", 0.9936, 0.1731, 0.8972], ["Al", 0.2861, 0.9124, 0.933], ["O", 0.3829, 0.6936, 0.6511], ["O", 0.8121, 0.5612, 0.897], ["B", 0.7001, 0.6861, 0.5854], ["B", 0.5252, 0.2564, 0.5345], ["B", 0.0995, 0.6595, 0.5353], ["O", 0.6705, 0.0978, 0.8182], ["B", 0.6527, 0.7191, 0.951], ["Al", 0.9568, 0.0147, 0.7792], ["B", 0.2845, 0.9936, 0.7194], ["O", 0.2099, 0.3552, 0.9246], ["Al", 0.0795, 0.6055, 0.9268], ["O", 0.3748, 0.6295, 0.8845], ["O", 0.6652, 0.6494, 0.9829], ["O", 0.1964, 0.0095, 0.5177], ["Al", 0.8738, 0.8101, 0.9301], ["B", 0.043, 0.2116, 0.7363], ["O", 0.2882, 0.9484, 0.6118], ["O", 0.6602, 0.3555, 0.6119], ["O", 0.7315, 0.7738, 0.9295], ["B", 0.7283, 0.993, 0.8201], ["O", 0.096, 0.0918, 0.4567], ["O", 0.678, 0.105, 0.4632], ["Al", 0.8039, 0.209, 0.9053], ["O", 0.3858, 0.0511, 0.717], ["O", 0.4671, 0.929, 0.7664], ["O", 0.3562, 0.5882, 0.576], ["O", 0.6117, 0.7254, 0.5614], ["B", 0.2781, 0.1054, 0.5248], ["Al", 0.8149, 0.8234, 0.6425], ["O", 0.1671, 0.436, 0.8412], ["O", 0.3136, 0.0531, 0.9218], ["O", 0.3526, 0.7943, 0.7996], ["O", 0.8428, 0.9912, 0.8131], ["O", 0.4418, 0.0944, 0.87], ["O", 0.7304, 0.3186, 0.535], ["Al", 0.8822, 0.4349, 0.9237], ["O", 0.2417, 0.4215, 0.7601], ["O", 0.9408, 0.1876, 0.5008], ["O", 0.5046, 0.2961, 0.5724], ["O", 0.2006, 0.7704, 0.6041], ["O", 0.1601, 0.149, 0.6415], ["O", 0.0256, 0.6417, 0.5702], ["O", 0.0512, 0.157, 0.7014], ["O", 0.2625, 0.4338, 0.4918], ["O", 0.7661, 0.2828, 0.8162], ["B", 0.3137, 0.3162, 0.935], ["Al", 0.0907, 0.1659, 0.8195], ["O", 0.9808, 0.9562, 0.5179], ["B", 0.1392, 0.1122, 0.6783], ["B", 0.9583, 0.2972, 0.4916], ["B", 0.7046, 0.5217, 0.9114], ["O", 0.5092, 0.4129, 0.7371], ["Al", 0.2596, 0.3562, 0.8091], ["O", 0.4329, 0.8094, 0.5755], ["Al", 0.5655, 0.1451, 0.8539], ["B", 0.1933, 0.8912, 0.5998], ["O", 0.36, 0.359, 0.9704], ["O", 0.5475, 0.1451, 0.959], ["O", 0.6505, 0.1861, 0.896], ["Al", 0.5635, 0.0586, 0.57], ["Al", 0.8885, 0.6484, 0.5452], ["B", 0.5393, 0.8257, 0.5641], ["O", 0.3685, 0.0393, 0.5021], ["O", 0.4554, 0.0544, 0.6046], ["B", 0.6403, 0.15, 0.9377], ["O", 0.8846, 0.3533, 0.4656], ["O", 0.0236, 0.4734, 0.9071], ["B", 0.9362, 0.8398, 0.7155], ["O", 0.0803, 0.3205, 0.7412], ["O", 0.1306, 0.6016, 0.7259], ["O", 0.2842, 0.8037, 0.8998], ["O", 0.0246, 0.7648, 0.7185], ["O", 0.6794, 0.4799, 0.4952], ["O", 0.7634, 0.7272, 0.834], ["O", 0.4209, 0.3659, 0.6745], ["O", 0.8895, 0.2425, 0.5924], ["O", 0.7502, 0.95, 0.6256], ["O", 0.5794, 0.4513, 0.8214], ["O", 0.2299, 0.6305, 0.8009], ["O", 0.3511, 0.8855, 0.9796], ["O", 0.5678, 0.7467, 0.8521], ["B", 0.2034, 0.5317, 0.4911], ["B", 0.6577, 0.377, 0.5117], ["B", 0.1784, 0.3689, 0.7294], ["O", 0.3028, 0.8586, 0.4786], ["O", 0.0585, 0.2395, 0.8667], ["O", 0.1951, 0.0237, 0.697], ["O", 0.7315, 0.7168, 0.6213], ["Al", 0.1716, 0.1973, 0.5931], ["O", 0.5608, 0.254, 0.8162], ["Al", 0.1876, 0.3469, 0.5263], ["B", 0.1018, 0.0496, 0.9464], ["B", 0.2851, 0.9546, 0.4967], ["O", 0.6673, 0.908, 0.8345], ["O", 0.5795, 0.0674, 0.7372], ["B", 0.7879, 0.3707, 0.8401], ["O", 0.2256, 0.3696, 0.6924], ["O", 0.7535, 0.6025, 0.5607], ["O", 0.5364, 0.7413, 0.9398], ["O", 0.2896, 0.1155, 0.5694], ["O", 0.6548, 0.5714, 0.7722], ["B", 0.4988, 0.343, 0.7051], ["B", 0.2829, 0.6938, 0.8906], ["B", 0.4216, 0.6259, 0.6789], ["O", 0.5193, 0.6266, 0.6986], ["O", 0.9714, 0.6986, 0.9404], ["B", 0.9434, 0.1509, 0.5798], ["O", 0.6351, 0.6795, 0.4731], ["O", 0.0475, 0.0222, 0.824], ["O", 0.0515, 0.1436, 0.5645], ["B", 0.6041, 0.1795, 0.7311], ["B", 0.3759, 0.128, 0.9015], ["O", 0.0506, 0.3619, 0.503], ["O", 0.6978, 0.1168, 0.5889], ["O", 0.8918, 0.1238, 0.8757], ["O", 0.2753, 0.9042, 0.7464], ["B", 0.3311, 0.6849, 0.7931], ["Al", 0.1155, 0.3714, 0.8858], ["B", 0.4516, 0.5466, 0.5605], ["O", 0.5899, 0.9226, 0.5533], ["O", 0.0642, 0.647, 0.661], ["Al", 0.8467, 0.6155, 0.8474], ["O", 0.9104, 0.4192, 0.9764], ["O", 0.5295, 0.4924, 0.5865], ["O", 0.5318, 0.1442, 0.5284], ["O", 0.3332, 0.5395, 0.6948], ["O", 0.0938, 0.7555, 0.5138], ["Al", 0.7464, 0.2677, 0.5834], ["O", 0.3734, 0.2428, 0.9113], ["O", 0.3978, 0.3723, 0.8221], ["O", 0.0543, 0.0745, 0.9097], ["O", 0.9462, 0.8171, 0.6163]]}, "definitions": "The barrier for holes is the channel's valence edge less the insulator's, and that for electrons is the insulator's conduction edge less the channel's. By our own rule, the glass's valence edge passes over one filled level for every 20 anions, which in oxides usually puts it 0.2 to 0.7 eV under the highest, and with nitrogen can put it further. Its conduction edge passes over up to as many empty levels that are spread over fewer than ten atoms.", "run_times": ["r²SCAN and HSE06 on the channel's crystal in our DFT code (8 atoms): 28 s on 16 vCPUs (AMD EPYC).", "melt, quench and vibrations of the glass with PET-MAD, 6 runs (125 atoms): 2,730 to 4,845 s each on 4 vCPUs (AMD EPYC).", "r²SCAN relaxation of the glass in our DFT code, 6 runs (125 atoms): 120 to 436 s each on 16 vCPUs (AMD EPYC, Intel Xeon).", "levels of the glass in our DFT code, once with HSE06 and twice with dielectric-dependent PBE0, 6 runs (125 atoms): 251 to 324 s each on 16 vCPUs (AMD EPYC, Intel Xeon).", "melt and quench of the insulator on the channel with PET-MAD, 10 runs (275 atoms): 1,328 to 2,486 s each on 16 vCPUs (AMD EPYC).", "r²SCAN relaxation of the stack in our DFT code, 10 runs (275 atoms): 223 to 358 s each on 16 vCPUs (AMD EPYC, Intel Xeon)."]}